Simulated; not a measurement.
{"formula": "ZnGeN2", "space_group": "Pna2_1", "property": "an insulator's quasiparticle gap, as photoemission measures it", "method": {"name": "G₀W₀, starting from the crystal as relaxed in r²SCAN", "program": "dft", "settings": {"start": "r²SCAN"}, "as_run": ["G₀W₀ from r²SCAN, by the DFT code, on the structure that r²SCAN relaxed in the DFT code, with the screening's full dependence on frequency and without spin–orbit coupling or phonons. G₀W₀'s gap includes the effect of the self-energy's off-diagonal terms."], "by_quantity": ["band gap, least direct gap: G₀W₀ from r²SCAN"], "in_general": "One step of many-body perturbation theory corrects a starting functional's band edges for screened exchange and correlation. Excitons, phonons and spin–orbit coupling, which usually lower absorption edges, are left out. Started from r²SCAN it averaged 0.1 eV above 24 simple solids' measured gaps, and started from HSE06 0.3, scattering by 0.2. Those tests extrapolated the basis, where this calculation takes the DFT code's correction for it, and their errors needn't hold where compact d or f levels form a band edge. None of these tests had the self-energy's off-diagonal terms. The DFT code calculates the quasiparticle levels. Our own scripts extrapolate them in k-points, apply the DFT code's correction for the incomplete basis and the effect of its off-diagonal terms, interpolate the corrections onto the crystal's denser bands, and for heavy atoms may estimate spin–orbit coupling from its effect in r²SCAN."}, "caution": "Some of these results are doubtful; see the notes after them.", "structure": {"cell": {"a": 5.447, "b": 6.425, "c": 5.188}, "sites": [["Zn", "4a", 0.0837, 0.1246, 0], ["Ge", "4a", 0.0767, 0.6254, 0.0008], ["N", "4a", 0.0661, 0.61, 0.3595], ["N", "4a", 0.0979, 0.1403, 0.3929]], "relaxed_in": "r²SCAN", "starting_structure": "a measured one from the Crystallography Open Database"}, "values": {"band_gap_by_G₀W₀_from_r²SCAN_in_eV": 3.6, "least_direct_gap_by_G₀W₀_from_r²SCAN_in_eV": 3.6, "excess_of_the_least_direct_gap_over_the_band_gap_by_G₀W₀_from_r²SCAN_in_eV": 0}, "notes_on_the_results": {"notes": ["G₀W₀ from r²SCAN, by the DFT code, on the structure that r²SCAN relaxed in the DFT code, with the screening's full dependence on frequency and without spin–orbit coupling or phonons. G₀W₀'s gap includes the effect of the self-energy's off-diagonal terms.", "Band gap by G₀W₀: 3.60 eV, direct, at Γ.", "In r²SCAN, G₀W₀'s two edge states lie 2.30 eV apart. With bare exact exchange in place of r²SCAN's exchange and correlation they would lie 10.6 eV apart, so screening and the bands' mixing together take back 7.0 eV. The quasiparticles' weights Z are 0.78 at the top and 0.82 at the bottom.", "Convergence: 32 k-points, with the screening and the empty bands cut off at 100 eV, give an unconverged 3.36 eV between the two states that form the edges once the basis is corrected, but before the bands mix. Extrapolating the mesh, from 16 and 32 points, changes that by +0.02 eV. The DFT code's own correction for the incomplete basis, taken from two further runs on that finer mesh, one without it and one with it and with the program's own choice of bands and screening cutoff, changes it by +0.28 eV. The self-energy's off-diagonal terms, which let the bands mix, are from one more run on that mesh, and change the gap by −0.06 eV. The numerical error is about ±0.25 eV, mostly from the basis. That error's share from the basis isn't measured for this crystal, but is taken as 40% of the correction, and at least 0.25 eV. That of the mixing isn't estimated, and is left out.", "Where r²SCAN mixes Zn's filled 3d levels into the valence top, the off-diagonal terms can undo part of that and raise the top, though no second code has checked by how much. The weights Z, the gaps between the same states and any remark on the bands' order are for the states before they mix. The compact d levels of Zn converge very slowly with the basis in GW, so where they form a band edge, the gap rests on the DFT code's correction for that basis, and may be off by a few tenths of an eV. But its accuracy isn't established for Zn, where the error may be larger. Spin–orbit coupling changes r²SCAN's gap by under 0.02 eV.", "The self-energy's off-diagonal terms, which G₀W₀ usually leaves out, are included here. They change its band gap by −0.06 eV, and that figure may be off by an amount that isn't measured for this crystal."], "on_the_method": {"caveats": ["Where r²SCAN mixes Zn's filled 3d levels into the valence top, the off-diagonal terms can undo part of that and raise the top, though no second code has checked by how much. The weights Z, the gaps between the same states and any remark on the bands' order are for the states before they mix. The compact d levels of Zn converge very slowly with the basis in GW, so where they form a band edge, the gap rests on the DFT code's correction for that basis, and may be off by a few tenths of an eV. But its accuracy isn't established for Zn, where the error may be larger.", "The self-energy's off-diagonal terms, which G₀W₀ usually leaves out, are included here. They change its band gap by −0.06 eV, and that figure may be off by an amount that isn't measured for this crystal.", "The numerical error is about ±0.25 eV, mostly from the basis. That error's share from the basis isn't measured for this crystal, but is taken as 40% of the correction, and at least 0.25 eV. That of the mixing isn't estimated, and is left out."], "uncertainty_of_the_calculation": {"band gap": "0.25 eV"}}}, "run_times": {"this_calculation": ["G₀W₀@r²SCAN quasiparticle energies with their ground state (16 atoms, 16 k-points, 484 bands, 100 eV screening cutoff): 26 s on 4 vCPUs (AMD EPYC).", "G₀W₀@r²SCAN quasiparticle energies with their ground state (16 atoms, 32 k-points, 484 bands, 100 eV screening cutoff): 23 s on 16 vCPUs (AMD EPYC).", "G₀W₀@r²SCAN quasiparticle energies without the basis correction, with their ground state (16 atoms, 32 k-points, 484 bands, 100 eV screening cutoff): 54 s on 4 vCPUs (AMD EPYC).", "G₀W₀@r²SCAN quasiparticle energies with the basis correction, with their ground state (16 atoms, 32 k-points, 332 bands, 101 eV screening cutoff): 60 s on 4 vCPUs (AMD EPYC).", "G₀W₀@r²SCAN quasiparticle energies with the basis correction and off-diagonal terms, with their ground state (16 atoms, 32 k-points, 332 bands, 101 eV screening cutoff): 1.8 min on 4 vCPUs (Intel Xeon).", "r²SCAN single point with band energies (16 atoms, 54 k-points, bands at 7 k-points): 8 s on 4 vCPUs (AMD EPYC).", "r²SCAN+SOC single point with band energies (16 atoms, 54 k-points, with a search for the band edges over many further k-points): 18 s on 16 vCPUs (AMD EPYC).", "Together these used 28 vCPU-minutes."]}}